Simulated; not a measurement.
{"formula": "Li3In(PO4)2", "space_group": "C2/m", "property": "band gap", "method": {"name": "HSE06, without phonons or spin–orbit coupling, but for the values that name the coupling", "program": "dft", "known_error": "In our tests on crystals other than halides to which it gave 4 to 6 eV, HSE06 missed 14 measured band gaps by 0.4 eV on average, nearly always too narrow, and 28 edges of absorption by as much, either way."}, "notes": ["Coordinates of k are in the reciprocal axes of the conventional cell."], "values": {"band_gap_eV": 5.59, "gap_type": "indirect", "valence_top_at": "zone-boundary point k = (1, 0, 0)", "conduction_bottom_at": "Γ", "least_direct_gap_eV": 5.77, "least_direct_gap_at": "Γ", "band_gap_with_spin_orbit_eV": 5.59}, "structure": {"cell": {"a": 8.306, "b": 5.509, "c": 6.204, "beta": 90.44}, "sites": [["Li", "2a", 0, 0, 0], ["Li", "4i", 0.3322, 0, 0.2172], ["In", "2c", 0, 0, 0.5], ["P", "4i", 0.3527, 0, 0.7401], ["O", "4i", 0.2417, 0, 0.9306], ["O", "4i", 0.2571, 0, 0.5254], ["O", "8j", 0.0316, 0.2759, 0.254]], "relaxed_in": "r²SCAN", "starting_structure": "a calculated one, made by putting other elements into a structure from the Materials Project or the Crystallography Open Database and relaxing it with the learned potential PET-OMat"}, "ground_state": {"method": "r²SCAN", "program": "dft", "energy_above_hull_meV_per_atom": 19, "band_gap_eV": 4.44, "magnetic_order": "none"}, "notes_on_the_results": {"notes": ["Spin–orbit coupling doesn't change the gap in r²SCAN on this structure, and so is taken not to change HSE06's."]}, "run_times": {"this_property": ["HSE06 single point with band energies (14 atoms, 45 k-points, bands at 3 k-points): 17 s on 16 vCPUs (Intel Xeon).", "r²SCAN+SOC single point with band energies (14 atoms, 60 k-points, with a search for the band edges over many further k-points): 13 s on 16 vCPUs (Intel Xeon).", "Together these used 8.0 vCPU-minutes.", "Of these, the runs added for a study of the band edges with spin–orbit coupling (methods run: r²SCAN+SOC) used 3.5 vCPU-minutes.", "A calculation may also rest on runs that weren't added for it."]}}